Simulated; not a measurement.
{"formula": "Au2HfAl", "space_group": "Fm-3m", "property": "relaxed structure and ground state", "method": {"name": "revPBE", "program": "dft", "in_general": "The crystal is relaxed with density functional theory in a plane-wave PAW code, using revPBE, a GGA functional, with spin. DFT starts from a learned potential's guess (PET-MAD or PET-OMat) where that lies near the starting structure, and from the starting structure too where the guess goes far. A few collinear magnetic orders are tried wherever a moment survives, and the relaxation keeps the starting symmetry unless such an order lowers it. All this is at 0 K, for perfectly ordered crystals, without zero-point energy, spin–orbit coupling, a Hubbard U or long-range dispersion forces."}, "structure": {"cell": {"a": 6.656}, "sites": [["Au", "8c", 0.25, 0.25, 0.25], ["Hf", "4a", 0, 0, 0], ["Al", "4b", 0.5, 0.5, 0.5]], "relaxed_in": "revPBE", "starting_structure": "a calculated one from the Materials Project", "before_relaxation": {"space_group": "Fm-3m", "cell": {"a": 6.624}, "sites": [["Au", "8c", 0.25, 0.25, 0.25], ["Hf", "4a", 0, 0, 0], ["Al", "4b", 0.5, 0.5, 0.5]]}}, "values": {"volume_Å3_per_atom": 18.43, "density_g_per_cm3": 13.5, "formation_energy_eV_per_atom": -0.491, "band_gap_eV": 0.0, "magnetic_order": "none"}, "notes_on_the_results": {"notes": ["Relaxed Au₂HfAl: space group Fm-3m, 4 atoms in the primitive cell, 18.43 Å³ per atom, 13.50 g/cm³", "Neighbours: Au has 4 Al at 2.88 Å, 4 Hf at 2.88 Å and 6 Au at 3.33 Å. Hf has 8 Au at 2.88 Å and 6 Al at 3.33 Å. Al has 8 Au at 2.88 Å and 6 Hf at 3.33 Å.", "Formation energy: −0.491 eV per atom, from fcc Au (space group Fm-3m), hcp Hf (space group P6_3/mmc) and fcc Al (space group Fm-3m).", "Magnetism: no moments. No lower state came from starting with parallel spins.", "Band gap (revPBE): none, so it is a metal. The density of states at the Fermi level, averaged over about 0.1 eV, is 0.29 per eV per atom."]}, "run_times": {"this_calculation": ["revPBE single point, 4 runs (4 atoms): from 2 s (5×5×5 k-mesh, spin-polarised) to 6 s (432 k-points, spin-polarised, light settings) on 4 vCPUs (AMD EPYC), summing to 18 s.", "revPBE relaxation, 2 runs (4 atoms): 9 s (8×8×8 k-mesh, 5 steps) and 11 s (14×14×14 k-mesh, 4 steps) on 4 vCPUs (AMD EPYC).", "revPBE single point with band energies (4 atoms, 9×9×9 k-mesh, bands at 108 k-points): 4 s on 4 vCPUs (AMD EPYC).", "Together these used 2.8 vCPU-minutes."]}}